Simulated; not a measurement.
{"formula": "AgMn2InS4", "space_group": "I-42m", "property": "electric field gradients and quadrupole couplings", "method": {"name": "r²SCAN", "program": "dft", "known_error": "In our tests on 74 crystals, none a known magnet or with a U, 83 quadrupole couplings lay typically 10% from the measured ones, but small ones can be far off, and in four salts with nearly degenerate d orbitals Fe's Mössbauer splittings were mostly 1.6 to 3 times too large."}, "notes": ["The gradients are for atoms at rest. Vzz is the tensor's principal value of largest size. A coupling is the size of eQVzz/h, for the isotope's tabulated quadrupole moment Q (Stone, IAEA, INDC(NDS)-0833, 2021).", "Spin–orbit coupling is left out, which can move the gradients at and beside In. In our tests it moved some heavy elements' by next to nothing, and Bi's in Bi₂Se₃ by over half.", "The gradients are those of the magnetic state, whose order, uneven filling of the orbitals or slight distortion can give a site a gradient or an asymmetry that the structure's symmetry forbids. Where it makes a site's atoms differ, the largest is given. An NQR line leaves out the hyperfine field of that order, which would split it.", "The remaining notes are on the crystal's structure and ground state.", "r²SCAN can choose the wrong magnetic order, or give one to a crystal that really has none."], "caution": "The crystal's structure or ground state is in some doubt; see the notes after the results.", "structure": {"cell": {"a": 5.713, "c": 11.222}, "sites": [["Ag", "2a", 0, 0, 0], ["Mn", "4d", 0, 0.5, 0.25], ["In", "2b", 0, 0, 0.5], ["S", "8i", 0.2442, 0.2442, 0.367]], "relaxed_in": "r²SCAN", "starting_structure": "a calculated one from the Alexandria database"}, "values": {"sites": {"Ag": {"Vzz_1e21_V_per_m2": 0.29, "asymmetry": 0.0}, "Mn": {"Vzz_1e21_V_per_m2": 1.22, "asymmetry": 0.0, "isotope": "55Mn", "quadrupole_coupling_size_MHz": 9.72, "highest_NQR_line_MHz": 2.92}, "In": {"Vzz_1e21_V_per_m2": -3.16, "asymmetry": 0.0, "Vzz_axis": "along c", "isotope": "115In", "quadrupole_coupling_size_MHz": 59.0, "highest_NQR_line_MHz": 9.84}, "S": {"Vzz_1e21_V_per_m2": 6.09, "asymmetry": 0.11, "isotope": "33S", "quadrupole_coupling_size_MHz": 10.2, "highest_NQR_line_MHz": 5.12}}}, "ground_state": {"method": "r²SCAN", "program": "dft", "energy_above_hull_meV_per_atom": 3, "magnetic_order": "antiferromagnetic"}, "notes_on_the_results": {"notes": ["By Löwdin's projections, In's p orbital along the axis of Vzz holds 0.55 electrons, and the two across it 0.51 each on average. These counts move charge from anions to cations, so they compare only between sites with like neighbours, and to about 0.03 electron. In our tests an imbalance of under 0.2 electron followed the gradient poorly.", "The remaining notes are on the crystal's structure and ground state.", "Without a U, the gap in r²SCAN of a compound with moments on an open d shell can be several times too narrow."]}, "run_times": {"this_property": ["r²SCAN single point with electric field gradients (8 atoms, 200 k-points, spin-polarised): 40 s on 4 vCPUs (AMD EPYC).", "r²SCAN single point (8 atoms, 200 k-points, spin-polarised): 46 s on 4 vCPUs (AMD EPYC).", "Together these used 5.7 vCPU-minutes."]}}